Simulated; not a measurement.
{"formula": "HfNb2C3", "space_group": "Immm", "property": "Bader charges", "method": {"name": "r²SCAN, with Bader's analysis of the density", "program": "our DFT code", "known_error": "In our tests on over 100 crystals, our DFT code's and VASP's mean charges of an element differed by 0.01 e in the median, and by about 0.3 e at most, in perchlorates, where our DFT code's match a calculation with all the electrons."}, "notes": ["A Bader charge is not an oxidation state: in a salt it's usually smaller, and in an alloy it also counts how the atoms share the space.", "Our own script averages the atoms' charges, and gives any maximum of the density on a bond between two like atoms of a non-metal or metalloid to those atoms.", "Electrons between the atoms, as in an electride, count as an atom's unless the density has a maximum there.", "The values leave out spin–orbit coupling."], "values": {"mean_charges_e": {"Hf": 2.04, "Nb": 1.86, "C": -1.92}, "mean_basin_volumes_Å3": {"Hf": 10.6, "Nb": 11.1, "C": 12.3}}, "structure": {"cell": {"a": 3.204, "b": 4.529, "c": 9.607}, "sites": [["Hf", "2a", 0, 0, 0], ["Nb", "4i", 0, 0, 0.3348], ["C", "2d", 0.5, 0, 0.5], ["C", "4j", 0.5, 0, 0.1687]], "relaxed_in": "r²SCAN", "starting_structure": "a calculated one from the Alexandria database"}, "ground_state": {"method": "r²SCAN", "program": "our DFT code", "energy_above_hull_meV_per_atom": 3, "magnetic_order": "none"}, "run_times": {"this_property": ["Our DFT code, r²SCAN single point with Bader charges (6 atoms, 1,125 k-points): 15 s on 4 vCPUs (AMD EPYC)."]}}